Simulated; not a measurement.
{"formula": "Ta3Ge", "space_group": "P4_2/n", "property": "plasma frequency and Fermi velocity", "method": {"name": "r²SCAN", "program": "The DFT code and BoltzTraP2 26.3.1", "known_error": "In our tests on 28 metals, its plasma frequencies missed the measured ones by 13% in the median and were mostly too high, most of all in the magnets Fe and FeSn, at 1.7 and 2.6 times the measured."}, "notes": ["BoltzTraP2 interpolated the bands from 1038 irreducible k-points. The sums over the Fermi surface are at 300 K, without spin–orbit coupling. The plasma frequency is Drude's, unscreened. All electrons are taken to have one mean free path λ, which isn't calculated. Correlations that make electrons heavier are left out."], "caution": "The crystal's structure or ground state is in some doubt; see the notes after the results.", "structure": {"origin_choice": 2, "cell": {"a": 10.254, "c": 5.249}, "sites": [["Ta", "8g", 0.0375, 0.562, 0.2349], ["Ta", "8g", 0.1007, 0.2323, 0.03], ["Ta", "8g", 0.151, 0.6647, 0.7169], ["Ge", "8g", 0.0463, 0.2213, 0.5336]], "relaxed_in": "r²SCAN", "starting_structure": "a calculated one from the Materials Project"}, "values": {"plasma_frequency_eV": 1.69, "rms_fermi_velocity_1e5_m_per_s": 2.09, "resistivity_times_mean_free_path_1e-16_ohm_m2": 39.4, "lowest_plasma_frequency_eV": 1.62, "highest_plasma_frequency_eV": 1.83, "resistivity_times_mean_free_path_along_best_axis_1e-16_ohm_m2": 37.0, "resistivity_times_mean_free_path_along_worst_axis_1e-16_ohm_m2": 40.7}, "ground_state": {"method": "r²SCAN", "program": "dft", "energy_above_hull_meV_per_atom": 0, "magnetic_order": "none"}, "notes_on_the_results": {"notes": ["The plasma frequency is 1.62 eV in the ab plane and 1.83 along c, with a root mean square of 1.69.", "The resistivity times λ is 40.7 × 10⁻¹⁶ Ω m² in the ab plane and 37.0 along c, with a harmonic mean of 39.4.", "The remaining notes are on the crystal's structure and ground state.", "Only estimates put some other structures of this formula higher, so one may still be lower. They rest partly on a stored DFT result in the DFT code's r²SCAN+rVV10, shifted by a fit to the scale of the DFT code's r²SCAN, and partly on a structure that a learned potential relaxed, and DFT didn't."]}, "run_times": {"this_property": ["r²SCAN single point with band energies, 10 runs (32 atoms, 80 k-points): from 23 s (bands at 30 k-points) to 2.2 min (bands at 519 k-points) on 16 vCPUs, summing to 15 min.", "BoltzTraP2, band interpolation and Boltzmann transport, 5 runs (32 atoms): from 3 s (12 bands, 30 irreducible k-points) to 7 s (13 bands, 1,038 irreducible k-points) on 4 vCPUs, summing to 22 s.", "Together these used 4.0 vCPU-hours."]}}